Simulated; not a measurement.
{"title": "Si₂H₆(g) → SiH₃* + SiH₃*, at the two atoms of one dimer (bare Si and bare Si) on otherwise H-covered Si(001)-2×1, with one As atom in the nearest like top site that isn't bonded to the site", "sort": "dissociative adsorption", "process": "epitaxy on Si from the vapour, or its doping, pretreatment or contamination", "equation": "Si₂H₆(g) → SiH₃* + SiH₃*", "surface": "H-covered Si(001)-2×1, with one As atom in the nearest like top site that isn't bonded to the site: rows of dimers, eight to a cell. Each dangling bond bears H, except on As and at the reacting site. The site is the two atoms of one dimer (Si and Si), which are bare. What it costs to uncover a site isn't counted. In the equation, * marks a group on the surface.", "molecules": ["disilane"], "series": [{"series": "dissociative adsorption, as a guest atom changes (reaction: Si₂H₆(g) → SiH₃* + SiH₃*; crystal: Si; face: (001)-2×1; cover of the other sites: H; at the two atoms of one dimer (bare Si and bare Si))", "what_changes": "a guest atom", "here": "with one As atom in the nearest like top site that isn't bonded to the site"}, {"series": "dissociative adsorption, as the reaction changes (crystal: Si; face: (001)-2×1; cover of the other sites: H; a guest atom: with one As atom in the nearest like top site that isn't bonded to the site; at the two atoms of one dimer (bare Si and bare Si))", "what_changes": "the reaction", "here": "Si₂H₆(g) → SiH₃* + SiH₃*"}], "method": {"slab": "The slab has 7 atomic layers, and was built at the bulk's r²SCAN+rVV10 lattice constants. Its lowest two layers are held, as is the underside's ending of H. The top's reconstruction and cover were chosen, and weren't tested against others. For this record DFT relaxed all but the 64 held atoms of the slab's 157 (Si₁₁₁AsH₄₅), in a periodic cell of 15.37 by 15.37 Å at 90° (2.36 nm²) that is 27.5 Å high.", "dft": "Plane-wave PAW DFT in our DFT code, with a cutoff of 510 eV (around which the plane waves fade out), the single k-point (0.25, 0.25), Gaussian smearing of 0.02 eV and a dipole correction. Each gas is one molecule in a box, at the same cutoff. Structures were converged on r²SCAN+rVV10's own forces, to 0.03 eV/Å unless a doubt says otherwise, by our optimiser, in which a learned potential only chooses the next point. Each energy is then a single point with a search for lower electronic states, magnetic ones included. The values in HSE06-D3(BJ), rev-vdW-DF2 and RPBE are such single points on r²SCAN+rVV10's structures, and not those methods' own minima or saddles. RPBE has no dispersion term, so can put a state that dispersion binds, as it does a large adsorbed molecule, far too high.", "search": "Paths were searched with the potential PET-MAD (PET-MAD-S 1.6, learned from r²SCAN without spin), with D3(BJ) added. From 2 choices of reacting atoms it relaxed 105 poses with the bonds half made, tried to climb from 15 of them to saddles, and drove the bonds from 10 other starts, and found 11 paths, repeats included. 4 of the lowest paths were then tried in DFT. The record gives one that runs downhill from the gas if there is one, and otherwise the lowest, preferring those without side reactions. Each saddle has a negative curvature in DFT, and was followed down on both sides. A lower path, or another reaction altogether, may exist. Any barrier between the gas and the path's start wasn't searched for in DFT.", "zero_point_terms": "They are harmonic, from the vibrations of 14 atoms at and around the reacting bonds, with all the others held. Each is for r²SCAN+rVV10's own states, and needn't suit a method whose value is between others.", "warnings": "The optimiser's points go through the program's interface for dynamics, which can warn of a trajectory's energy whenever the search jumps to an unrelated structure. A real change of electronic state at a given structure shows against its single point, and is then listed as a doubt."}, "known_errors": ["This sort of step missed our check against measurements. Against 3 measured activation energies of hydrides' and HCl's sticking on Si(001) and Ge(001), with zero-point terms added and the lowest of our mechanisms for each, r²SCAN+rVV10 was off by 0.33 eV on average (98% of their mean size), and too low in each. On the same structures the error was 0.26 eV (77%) in HSE06-D3(BJ), 0.21 eV (62%) in rev-vdW-DF2, 0.19 eV (57%) in RPBE. An apparent activation energy of sticking is only a rough measure of the saddle's energy from the gas.", "In 94 random steps of this kind, a second search with two to four times the tries found a path more than 0.1 eV lower, or one with no barrier, in 6, where barriers averaged 1.0 eV. Six slower ones hadn't ended, and neither search can find a mechanism that wasn't among its routes.", "On our structures, mostly of non-metals, VASP's single points repeated 133 of r²SCAN+rVV10's barriers to 0.008 eV on average (1% of their mean size), and 159 reaction energies to 0.012 eV (1%). A finer k-mesh moved such values by under 0.01 eV on average (under 1%), and by 0.17 eV at most.", "Energies are electronic ones, extrapolated to no smearing, with no zero-point, thermal or entropy terms and no spin–orbit coupling. They hold for this slab and coverage, and the slab's size wasn't varied for this case."], "reacting_bonds": {"site_and_mechanism": "SiH₃ goes to a surface Si atom and SiH₃ to the other", "bonds_to_form": ["Si158–Si12", "Si159–Si11"], "bonds_to_break": ["Si158–Si159"]}, "outcome": "One saddle was found on the path.", "values": [{"quantity": "barrier", "definition": "The energy of the saddle less that of the path's start.", "eV": {"r²SCAN+rVV10": 0.53, "HSE06-D3(BJ)": 0.59, "rev-vdW-DF2": 0.53, "RPBE": 0.53}, "agreement": "The slab's 3 methods with dispersion span 0.06 eV, or 11% of r²SCAN+rVV10's value.", "zero_point_term_to_add_eV": {"r²SCAN+rVV10": -0.07}}, {"quantity": "saddle's energy from the gas", "definition": "The energy of the saddle less that of the reactants apart. It's negative where the saddle lies below the gas's level.", "eV": {"r²SCAN+rVV10": 0.05, "HSE06-D3(BJ)": -0.07, "rev-vdW-DF2": 0.08, "RPBE": 0.65}, "agreement": "The slab's 3 methods with dispersion disagree on the sign, and span 0.15 eV. RPBE, without dispersion, has the same sign as r²SCAN+rVV10.", "zero_point_term_to_add_eV": {"r²SCAN+rVV10": -0.04}}, {"quantity": "reverse barrier", "definition": "The energy of the saddle less that of the path's end.", "eV": {"r²SCAN+rVV10": 2.75, "HSE06-D3(BJ)": 2.82, "rev-vdW-DF2": 2.59, "RPBE": 2.56}, "agreement": "The slab's 3 methods with dispersion span 0.23 eV, or 8% of r²SCAN+rVV10's value.", "zero_point_term_to_add_eV": {"r²SCAN+rVV10": -0.09}}, {"quantity": "largest rise", "definition": "Each method's own largest rise from one state to a later one, between the reactants and the products, among the states that it calculated. In r²SCAN+rVV10 it's from the path's start to the saddle.", "eV": {"r²SCAN+rVV10": 0.53, "HSE06-D3(BJ)": 0.59, "rev-vdW-DF2": 0.53, "RPBE": 0.65}, "agreement": "The slab's 3 methods with dispersion span 0.06 eV, or 11% of r²SCAN+rVV10's value.", "zero_point_term_to_add_eV": {"r²SCAN+rVV10": -0.07}}, {"quantity": "adsorption energy", "definition": "The energy of the path's start less that of the reactants apart. It's negative where the gas binds, before it reacts. Only places near the reacting sites were searched.", "eV": {"r²SCAN+rVV10": -0.47, "HSE06-D3(BJ)": -0.66, "rev-vdW-DF2": -0.44, "RPBE": 0.12}, "agreement": "The slab's 3 methods with dispersion agree on the sign, and span 0.22 eV, or 47% of r²SCAN+rVV10's value. RPBE, without dispersion, has the opposite sign to r²SCAN+rVV10.", "zero_point_term_to_add_eV": {"r²SCAN+rVV10": 0.03}}, {"quantity": "reaction energy", "definition": "The energy of the path's end less that of the reactants apart. It's negative where the step releases energy. The product is the minimum in which this path ends, and may not be the lowest.", "eV": {"r²SCAN+rVV10": -2.7, "HSE06-D3(BJ)": -2.89, "rev-vdW-DF2": -2.51, "RPBE": -1.9}, "agreement": "The slab's 3 methods with dispersion agree on the sign, and span 0.38 eV, or 14% of r²SCAN+rVV10's value. RPBE, without dispersion, has the same sign as r²SCAN+rVV10.", "zero_point_term_to_add_eV": {"r²SCAN+rVV10": 0.05}}], "rate_constants": {"about": "log₁₀ of rates in s⁻¹ over one saddle at one site, by harmonic transition-state theory. Each takes its method's energies, and r²SCAN+rVV10's quantum vibrations of the atoms that the zero-point terms cover, with those under 50 cm⁻¹ raised to that. The spread is that of the methods with dispersion. It isn't the whole error, since tunnelling, other paths, anharmonic motion and the other atoms' entropy are left out. None is given where a barrier is too low for the theory, or from a molecule that the method binds by under 3kT. They haven't been checked against measurements, and aren't rates of growth or etching.", "tables": [{"of": "From the gas over the saddle. It's for a free site and an ideal gas at 1 Torr, and holds while adsorbed molecules mostly desorb again. None is given where they would mostly fill the site.", "rates": [{"celsius": 400, "log10_per_second": {"r²SCAN+rVV10": 1.5, "HSE06-D3(BJ)": 2.4, "rev-vdW-DF2": 1.3, "RPBE": -3.0}, "spread_in_decades": 1.1}, {"celsius": 600, "log10_per_second": {"r²SCAN+rVV10": 1.7, "HSE06-D3(BJ)": 2.4, "rev-vdW-DF2": 1.5, "RPBE": -1.8}, "spread_in_decades": 0.9}, {"celsius": 800, "log10_per_second": {"r²SCAN+rVV10": 1.9, "HSE06-D3(BJ)": 2.4, "rev-vdW-DF2": 1.7, "RPBE": -1.0}, "spread_in_decades": 0.7}, {"celsius": 1000, "log10_per_second": {"r²SCAN+rVV10": 2.0, "HSE06-D3(BJ)": 2.5, "rev-vdW-DF2": 1.9, "RPBE": -0.4}, "spread_in_decades": 0.6}]}, {"of": "From the path's start over the saddle. The molecule can desorb instead, so this doesn't rank gases by how readily they react.", "rates": [{"celsius": 400, "log10_per_second": {"r²SCAN+rVV10": 9.2, "HSE06-D3(BJ)": 8.7, "rev-vdW-DF2": 9.2, "RPBE": null}, "spread_in_decades": 0.5}, {"celsius": 600, "log10_per_second": {"r²SCAN+rVV10": 10.0, "HSE06-D3(BJ)": 9.6, "rev-vdW-DF2": 10.0, "RPBE": null}, "spread_in_decades": 0.4}, {"celsius": 800, "log10_per_second": {"r²SCAN+rVV10": 10.5, "HSE06-D3(BJ)": 10.2, "rev-vdW-DF2": 10.5, "RPBE": null}, "spread_in_decades": 0.3}, {"celsius": 1000, "log10_per_second": {"r²SCAN+rVV10": 10.9, "HSE06-D3(BJ)": 10.6, "rev-vdW-DF2": 10.9, "RPBE": null}, "spread_in_decades": 0.3}]}, {"of": "Backwards from the path's end over the saddle.", "rates": [{"celsius": 400, "log10_per_second": {"r²SCAN+rVV10": -7.6, "HSE06-D3(BJ)": -8.1, "rev-vdW-DF2": -6.4, "RPBE": -6.2}, "spread_in_decades": 1.7}, {"celsius": 600, "log10_per_second": {"r²SCAN+rVV10": -3.0, "HSE06-D3(BJ)": -3.4, "rev-vdW-DF2": -2.1, "RPBE": -1.9}, "spread_in_decades": 1.3}, {"celsius": 800, "log10_per_second": {"r²SCAN+rVV10": -0.1, "HSE06-D3(BJ)": -0.5, "rev-vdW-DF2": 0.6, "RPBE": 0.8}, "spread_in_decades": 1.1}, {"celsius": 1000, "log10_per_second": {"r²SCAN+rVV10": 1.9, "HSE06-D3(BJ)": 1.6, "rev-vdW-DF2": 2.5, "RPBE": 2.6}, "spread_in_decades": 0.9}]}]}, "notes": ["HSE06-D3(BJ)'s values are less sure, since the program warned of the surface before the step (dispersion reference change)."], "states": {"about": "All of these are r²SCAN+rVV10's, unless a key names another method. An atom's number is its place in the cell, and a bonded neighbour is any atom within about 1.3 times the sum of the covalent radii, which at a saddle can be a mere contact. Energies count from the surface before the step, with any arriving gas far away. An imaginary wavenumber is from DFT's curvature along a direction that the optimiser's model gave, so its size is a lower limit. Stiff vibrations are the harmonic ones above 1300 cm⁻¹, of the atoms around the reacting bonds alone. Bader's charges are left out where their basins were doubtful, and on a slab with covalent bonds between like atoms, where their signs can mislead. Löwdin's are on another scale, and are too positive by the electrons that their orbitals miss, as their mean shows. A slab's gap and edges are those of the whole thin slab at its k-points, surface states and underside included, so they aren't the material's own. Those points omit Γ, so they can overstate even the slab's gap, and serve only to compare states. Where a molecule has no bound empty level, its LUMO is a state of its box. The dipole is the whole cell's, and is positive where its positive end is on top.", "in_order": [{"state": "the surface before the step", "is": "a minimum", "bonded_neighbours_Å": {"Si11": "Si12 2.29, Si27 2.34, Si23 2.34", "Si12": "Si11 2.29, Si24 2.37, Si28 2.38"}, "loewdin_charges_e": {"Si11": 0.2, "Si12": -0.14, "mean of all atoms": 0.04}, "gap_eV": {"r²SCAN+rVV10": 1.13, "HSE06-D3(BJ)": 1.52}, "band_edges_from_the_vacuum_eV": {"r²SCAN+rVV10": {"highest_filled": -5.17, "lowest_empty": -4.03}, "HSE06-D3(BJ)": {"highest_filled": -5.35, "lowest_empty": -3.83}}, "dipole_e_Å": 0.09}, {"state": "the arriving gas", "is": "a molecule of Si₂H₆", "lengths_Å": {"Si158–Si159": 2.34}, "stiff_vibrations_per_cm": [2209, 2214, 2215, 2216, 2224, 2225], "bonded_neighbours_Å": {"Si158": "H163 1.48, H164 1.48, H165 1.48, Si159 2.34", "Si159": "H162 1.48, H161 1.48, H160 1.48, Si158 2.34"}, "loewdin_charges_e": {"Si158": 0.4, "Si159": 0.4, "mean of all atoms": 0.05}, "homo_lumo_gap_eV": {"r²SCAN+rVV10": 7.19, "HSE06-D3(BJ)": 7.45}}, {"state": "the path's start", "is": "a minimum", "energy_eV": -0.47, "lengths_Å": {"Si158–Si12": 3.69, "Si159–Si11": 2.96, "Si158–Si159": 2.34}, "stiff_vibrations_per_cm": [1771, 2183, 2192, 2242, 2254, 2259], "bonded_neighbours_Å": {"Si11": "H161 1.77, Si27 2.36, Si23 2.36, Si12 2.37", "Si12": "Si11 2.37, Si24 2.39, Si28 2.39", "Si158": "H163 1.48, H164 1.48, H165 1.49, Si159 2.34", "Si159": "H160 1.48, H162 1.49, H161 1.57, Si158 2.34"}, "loewdin_charges_e": {"Si11": 0.24, "Si12": -0.23, "Si158": 0.41, "Si159": 0.49, "mean of all atoms": 0.04}, "gap_eV": {"r²SCAN+rVV10": 1.52, "HSE06-D3(BJ)": 1.95}, "dipole_e_Å": 0.45, "other_bonds_since_the_reactants": "Si11–H161 formed"}, {"state": "the saddle", "is": "a saddle", "energy_eV": 0.05, "lengths_Å": {"Si158–Si12": 2.56, "Si159–Si11": 2.92, "Si158–Si159": 2.43}, "angles_deg": {"Si159–Si158–Si12": 82, "Si158–Si159–Si11": 95}, "imaginary_wavenumber_per_cm": 216, "stiff_vibrations_per_cm": [1535, 1879, 2027, 2093, 2157, 2205], "bonded_neighbours_Å": {"Si11": "H161 1.65, Si27 2.35, Si23 2.35, Si12 2.38, Si159 2.92", "Si12": "Si28 2.36, Si24 2.36, Si11 2.38, Si158 2.56", "Si158": "H163 1.49, H164 1.51, H165 1.54, Si159 2.43, Si12 2.56", "Si159": "H160 1.50, H162 1.51, H161 1.68, Si158 2.43, Si11 2.92"}, "loewdin_charges_e": {"Si11": 0.2, "Si12": -0.06, "Si158": 0.38, "Si159": 0.38, "mean of all atoms": 0.04}, "gap_eV": {"r²SCAN+rVV10": 1.27, "HSE06-D3(BJ)": 1.69}, "dipole_e_Å": 0.03, "other_bonds_since_the_reactants": "Si11–H161 formed"}, {"state": "the path's end", "is": "a minimum", "energy_eV": -2.7, "lengths_Å": {"Si158–Si12": 2.34, "Si159–Si11": 2.34, "Si158–Si159": 4.11}, "stiff_vibrations_per_cm": [2196, 2197, 2204, 2208, 2210, 2214], "bonded_neighbours_Å": {"Si11": "Si159 2.34, Si23 2.37, Si27 2.37, Si12 2.41", "Si12": "Si158 2.34, Si24 2.36, Si28 2.36, Si11 2.41", "Si158": "H163 1.49, H165 1.49, H164 1.49, Si12 2.34", "Si159": "H161 1.49, H160 1.49, H162 1.49, Si11 2.34"}, "loewdin_charges_e": {"Si11": 0.0, "Si12": 0.01, "Si158": 0.4, "Si159": 0.4, "mean of all atoms": 0.04}, "gap_eV": {"r²SCAN+rVV10": 1.96, "HSE06-D3(BJ)": 2.41}, "dipole_e_Å": 0.15}]}, "structures": {"about": "Positions in Å of the reacting groups and the atoms that hold them, with the vacuum along +z. The slab is periodic in its plane, so two bonded atoms may be printed a cell apart. The minima and saddles are r²SCAN+rVV10's.", "the path's start": "Si11 8.67 7.66 14.69; Si12 10.97 7.68 15.26; Si23 7.84 5.68 13.72; Si24 11.39 5.84 13.81; Si27 7.79 9.64 13.75; Si28 11.40 9.53 13.82; Si158 9.79 6.53 18.57; Si159 8.30 8.04 17.60; H160 8.82 9.39 17.32; H161 7.80 7.47 16.23; H162 6.98 8.16 18.28; H163 10.02 5.39 17.66; H164 11.06 7.23 18.91; H165 9.15 6.04 19.82", "the saddle": "Si11 8.50 7.66 14.78; Si12 10.86 7.69 15.08; Si23 7.83 5.67 13.73; Si24 11.41 5.79 13.78; Si27 7.78 9.64 13.77; Si28 11.42 9.59 13.79; Si158 11.28 7.51 17.60; Si159 8.89 7.95 17.66; H160 8.81 9.41 17.36; H161 7.98 7.46 16.34; H162 7.87 7.76 18.76; H163 11.44 6.04 17.76; H164 12.65 8.12 17.38; H165 11.10 8.08 19.01", "the path's end": "Si11 8.39 7.65 14.98; Si12 10.80 7.69 14.99; Si23 7.83 5.72 13.73; Si24 11.40 5.77 13.76; Si27 7.79 9.60 13.77; Si28 11.41 9.61 13.76; Si158 11.62 7.74 17.18; Si159 7.51 7.55 17.15; H160 8.36 6.67 18.00; H161 7.45 8.90 17.76; H162 6.14 6.98 17.09; H163 11.38 6.45 17.87; H164 13.08 8.02 17.17; H165 10.93 8.82 17.94"}, "run_times": ["relaxations with the learned potential PET-MAD and D3(BJ) (157 atoms): 88 s on 8 vCPUs (AMD EPYC).", "search for the step's paths with the learned potential PET-MAD and D3(BJ) (165 atoms): 3,477 s on 16 vCPUs (AMD EPYC).", "r²SCAN+rVV10 relaxation in our DFT code, with the learned potential PET-MAD choosing the steps, 4 runs (157 to 165 atoms): 72 to 287 s each on 16 vCPUs (AMD EPYC).", "r²SCAN+rVV10 single point in our DFT code, with a search for lower electronic states, 7 runs (157 to 165 atoms): 111 to 277 s each on 16 vCPUs (AMD EPYC).", "r²SCAN+rVV10 relaxation of a molecule in our DFT code, with the learned potential PET-MAD choosing the steps (8 atoms): 16 s on 8 vCPUs (AMD EPYC).", "r²SCAN+rVV10 single point of a molecule in our DFT code, with a search for lower electronic states (8 atoms): 25 s on 8 vCPUs (AMD EPYC).", "r²SCAN+rVV10 search for saddles and their ends in our DFT code, with the learned potential PET-MAD choosing the steps (165 atoms): 1,644 s on 16 vCPUs (AMD EPYC).", "rev-vdW-DF2 single point of a molecule in our DFT code, with a search for lower electronic states (8 atoms): 11 s on 8 vCPUs (AMD EPYC).", "RPBE single point of a molecule in our DFT code, with a search for lower electronic states (8 atoms): 6 s on 8 vCPUs (AMD EPYC).", "HSE06-D3(BJ) single point of a molecule in our DFT code, with a search for lower electronic states (8 atoms): 13 s on 8 vCPUs (AMD EPYC).", "rev-vdW-DF2 single point in our DFT code, with a search for lower electronic states (157 atoms): 116 s on 16 vCPUs (AMD EPYC).", "RPBE single point in our DFT code, with a search for lower electronic states (157 atoms): 60 s on 16 vCPUs (AMD EPYC).", "HSE06-D3(BJ) single point in our DFT code, with a search for lower electronic states (157 atoms): 23 s on one H200.", "rev-vdW-DF2 single points on 3 structures in our DFT code, with a search for lower electronic states (165 atoms): 301 s on 16 vCPUs (AMD EPYC).", "RPBE single points on 3 structures in our DFT code, with a search for lower electronic states (165 atoms): 334 s on 16 vCPUs (AMD EPYC).", "HSE06-D3(BJ) single points on 3 structures in our DFT code, with a search for lower electronic states (165 atoms): 64 s on one H200.", "r²SCAN+rVV10 force constants by finite differences in our DFT code, 4 runs (157 to 165 atoms): 549 to 1,406 s each on 16 vCPUs (AMD EPYC).", "r²SCAN+rVV10 force constants by finite differences in our DFT code (8 atoms): 80 s on 8 vCPUs (AMD EPYC)."]}